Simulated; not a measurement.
{"formula": "ScIrSb", "space_group": "F-43m", "property": "optical response and colour of a metal", "method": {"name": "r²SCAN", "program": "dft", "known_error": "In our tests on 21 metals, its reflectance near 633 nm missed the measured one by 4 percentage points in the median, but by 19 to 28 in copper, TiN and AuAl₂, and in an earlier test by 38 in VN."}, "notes": ["The spectrum is that of independent particles, without local fields or spin–orbit coupling. The free electrons' damping isn't calculated, but taken as 0.1 eV. The transitions between bands are smeared by 0.1 eV, and their lifetimes, which would smooth peaks and dips, are left out.", "A reflectance is a flat surface's at normal incidence, and the colour is that of its mirror reflection in daylight. They and ε are means over polarisations. The film is free-standing and has that mean ε, and the sunlight is AM1.5G. The sphere is far smaller than the wavelength, and a value for a range is a mean over photon energy.", "The lowest plasmon is taken as the first energy at which ε₁ rises through zero with an ε₂ under 2, or under 5 if that zero is sharp. The strongest peak of energy loss can lie far higher."], "values": {"unscreened_plasma_energy_of_free_electrons_eV": 4.44, "lowest_plasmon_eV": 1.42, "interband_onset_eV": null, "width_of_clear_window_above_plasmon_eV": 0.0, "reflectance_percent": {"450 nm": 42, "550 nm": 36, "633 nm": 26, "650 nm": 24}, "permittivity_at_633_nm": {"ε1": 9.1, "ε2": 2.3}, "interband_ε2": {"0.5 eV": 22, "0.75 eV": 14, "1 eV": 4.7, "1.25 eV": 2.3, "1.5 eV": 1.7, "2 eV": 2.1, "3 eV": 14, "5 eV": 14}, "colour_CIELAB": {"L*": 65, "a*": -3, "b*": -9, "C*": 10}, "sunlight_absorbed_by_an_opaque_piece_percent": 56, "daylight_through_a_10_nm_film_percent": 48, "absorption_of_a_small_sphere_in_water_um2_per_um3": {"400 to 700 nm": 6.5, "700 to 1350 nm": 15}, "mean_interband_ε2_from_800_to_2500_nm": 8.2}, "structure": {"cell": {"a": 6.309}, "sites": [["Sc", "4a", 0, 0, 0], ["Ir", "4c", 0.25, 0.25, 0.25], ["Sb", "4b", 0.5, 0.5, 0.5]], "relaxed_in": "r²SCAN", "starting_structure": "a calculated one, made by putting other elements into a structure from the Materials Project or the Crystallography Open Database and relaxing it with the learned potential PET-OMat"}, "ground_state": {"method": "r²SCAN", "program": "dft", "energy_above_hull_meV_per_atom": 0, "magnetic_order": "none"}, "notes_on_the_results": {"notes": ["With the transitions between bands, the lowest plasmon lies at 1.42 eV, where the mean ε₁ rises through zero and ε₂, with the free electrons' part, is 2.5. With such a loss a zero counts only if its width is under a fifth of its energy, and this one's width is 0.22 eV, which depends on the assumed damping.", "Up to 8 eV, the mean ε₂ of the transitions between bands has local peaks of 16 at 3.3 eV, 19 at 4.8 eV, 14 at 5.7 eV and 12 at 6.6 eV. It is already over 1 at 0.3 eV, the lowest energy that is looked at, so no onset is given. It is over 1 at the plasmon, so no clear window, in which it would stay under 1, opens there.", "Between 0.5 and 5 eV, a small sphere of it in water absorbs with its most prominent peak at 1.29 eV, where its cross-section for each volume is 44 μm² per μm³ and ε is −3.2 + 3.1i. The sphere's plasmon needs ε₁ near −3.5 and a small ε₂."]}, "run_times": {"this_property": ["r²SCAN single point with independent-particle optics (3 atoms, 1,024 k-points, 29 empty bands, k·p interpolation between the k-points): 46 s on 4 vCPUs (AMD EPYC)."]}}